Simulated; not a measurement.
{"formula": "Sc3Rh2PdGa3", "space_group": "P-62m", "property": "electric field gradients and quadrupole couplings", "method": {"name": "r²SCAN", "program": "our DFT code", "known_error": "In our tests on 74 crystals, 83 quadrupole couplings of various elements lay typically 10% from the measured ones, and within 25% four times in five, though small ones can be far off."}, "notes": ["The gradients are for atoms at rest. Vzz is the tensor's principal value of largest size. A coupling is the size of eQVzz/h, for the isotope's tabulated quadrupole moment Q (Stone, IAEA, INDC(NDS)-0833, 2021).", "The gradient at Pd is what is left of large parts that cancel. In our repeats of gradients over 0.3 × 10²¹ V/m² that passed our other checks, our DFT code's and VASP's sizes differed by over a quarter at 3 of 36 sites of Pd and 12 of 55 of Pt."], "caution": "Some of these results are doubtful; see the notes after them.", "structure": {"cell": {"a": 7.143, "c": 3.435}, "sites": [["Sc", "3f", 0.4028, 0, 0], ["Rh", "2d", "1/3", "2/3", 0.5], ["Pd", "1a", 0, 0, 0], ["Ga", "3g", 0.7288, 0, 0.5]], "relaxed_in": "r²SCAN", "starting_structure": "a calculated one from the Open Quantum Materials Database"}, "values": {"sites": {"Sc": {"Vzz_1e21_V_per_m2": 1.81, "asymmetry": 0.16, "isotope": "45Sc", "quadrupole_coupling_size_MHz": 9.65, "highest_NQR_line_MHz": 2.06}, "Rh": {"Vzz_1e21_V_per_m2": 11.7, "asymmetry": 0.0}, "Pd": {"Vzz_1e21_V_per_m2": 5.11, "asymmetry": 0.0, "isotope": "105Pd", "quadrupole_coupling_size_MHz": 81.5, "highest_NQR_line_MHz": 24.5}, "Ga": {"Vzz_1e21_V_per_m2": 4.04, "asymmetry": 0.34, "Vzz_axis": "along c", "isotope": "69Ga", "quadrupole_coupling_size_MHz": 16.7, "highest_NQR_line_MHz": 8.51}}}, "ground_state": {"method": "r²SCAN", "program": "our DFT code", "energy_above_hull_meV_per_atom": 33, "magnetic_order": "none"}, "notes_on_the_results": {"notes": ["By Löwdin's projections, Ga's p orbital along the axis of Vzz holds 0.77 electrons, and the two across it 0.84 each on average. These counts move charge from anions to cations, so they compare only between sites with like neighbours, and to about 0.03 electron. In our tests an imbalance of under 0.2 electron followed the gradient poorly.", "At Sc, Rh and Pd, a coarser mesh of k-points may change the gradient by up to a quarter, or by 0.04 × 10²¹ V/m² where it is small."]}, "run_times": {"this_property": ["Our DFT code, r²SCAN single point with electric field gradients (9 atoms, 3,456 k-points): 20 s on 16 vCPUs (AMD EPYC).", "Our DFT code, r²SCAN single point with electric field gradients (9 atoms, 1,539 k-points): 37 s on 4 vCPUs (AMD EPYC).", "Our DFT code, r²SCAN single point (9 atoms, 686 k-points): 33 s on 4 vCPUs (AMD EPYC).", "Together these used 10 vCPU-minutes."]}}